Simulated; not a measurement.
{"material": "amorphous SiO₂/largely crystalline HfO₂ with an oxide layer of 75% Tc and 25% Zr", "family": "dipole layers between amorphous silica and largely crystalline hafnia", "design": {"dopant": "Tc", "codopant": "Zr", "share": 25}, "added_cations_1e14_per_cm2": {"Tc": 5.44, "Zr": 1.81}, "method": "Learned potentials made this structure. NEP89 quenched the two films, and PET-MAD relaxed them, and then, with every mass set to 25 u, melted the middle of the stack at 5000 K, held it at 3200 K for 4.5 ps, cooled it to 1400 K in 9 ps and then to 100 K, and relaxed it. r²SCAN at 500 eV (PAW, Γ point, dipole correction) then relaxed it for up to 12 steps, towards 0.12 eV/Å. Atoms tagged 0 stayed where the potentials put them, and those tagged 2 moved as one body. The undoped stacks' and crystalline oxides' values were calculated beforehand in the DFT code, with the same PAW files. A threshold shift is the vacuum step of a blank, which is the same stack with a layer of HfO₂, less this stack's. In trials with Tc alone, no chain of bonds joined the silica to the hafnia in 8 of 11 cells. The shift of such a cell is that of two separate faces with the oxide between them, and not of a bonded gate stack.", "check_against_measurements": "This method missed its check: for six elements, differences between mean shifts were 0.32 V off, where 0.25 was allowed and predicting no change gives 0.44. That supports a large change's direction, and not its size. The other quantities are unchecked. No measured shift was compared for Tc. No measured shift was compared for Zr.", "limits": "There is no silicon channel, gate metal or fixed charge, and the layer was put at the interface by hand. The potentials have no explicit long-range electrostatics. PET-MAD's energies favour large dipoles more than r²SCAN's do, so it probably exaggerates differences between layers. The slab's free faces can set its gap. The melt's height is fixed by an assumed volume for each oxide, which the added thickness mostly repeats.", "note": "This is one small glass. Its step scatters from glass to glass by 0.6 to 1.2 V, depending on the layer, so only the mean of many is a prediction. A state's shares are as the DFT code divides it among the atoms, and another division would give other shares.", "zero_of_the_shifts": "The blank only adds HfO₂ to HfO₂, which should shift nothing, yet its vacuum step lies 0.26 ± 0.05 V from that of the stack with no layer, for an unknown cause. So the zero of these shifts is unsure by about that much, and those from the blank were mostly more negative than the measured ones. This layer's mean shift is negative from the blank and positive from the stack with no layer, so the calculation doesn't show which way it moves a threshold.", "r2SCAN": {"vacuum_step_hafnia_less_silica_eV": -0.975, "slab_gap_eV": 1.356, "highest_filled_state_shares": {"O": 0.95, "Si": 0.0, "Hf": 0.04, "Tc": 0.0, "Zr": 0.0}, "lowest_empty_state_shares": {"O": 0.49, "Si": 0.0, "Hf": 0.02, "Tc": 0.49, "Zr": 0.0}, "threshold_shift_V": -0.669, "largest_force_left_eV_per_angstrom": 0.457, "dopants": {"Tc": {"effective_coordination_number": 3.97, "oxygen_bond_angstrom": 1.733, "share_of_its_oxygens_on_Si": 0.12, "share_of_its_oxygens_on_Hf": 0.38}, "Zr": {"effective_coordination_number": 5.53, "oxygen_bond_angstrom": 2.117, "share_of_its_oxygens_on_Si": 0.0, "share_of_its_oxygens_on_Hf": 0.83}}, "Si_O_Si_bridges": 46, "oxygens_on_one_Si": 4, "O_O_bonds": 0}, "structure_from_the_learned_potentials": {"cell_angstrom": [10.5, 10.5, 32.0], "elements": "O O O O O O Si Si Si O O O Si O Si Si Si Si O O O O O Si O O O Si O O Si O O O Si O O O Si O O Si O O O O O Si Si O Si O O O O O Si O O Si O Si O Si Si Si O O Si O O O O Hf Hf O Hf Hf O O Hf O O O Hf O O O O O O O Hf O Hf O O O O O Hf Hf O O O Hf Hf Hf O Hf O Hf O O O Hf O Hf O O O O O Hf O O O O O Hf O O Hf O Hf O O O Hf O O Hf Hf O Tc O Tc O Tc O Tc O Tc O O O Zr O O O O O O O O O O Zr O O Tc O O O O O O", "tags": "110011000000110100011000011101011011011011000001000010111000010101010111122221121222212121222121212221222112111121121212212111122212111111112212111111111111111111111111111111111", "positions_angstrom": [[0.984, 4.268, 10.41], [2.982, 5.802, 11.025], [2.245, 6.961, 6.169], [9.739, 0.756, 5.383], [3.805, 10.194, 14.83], [6.304, 10.308, 10.618], [4.377, 3.445, 6.951], [8.325, 4.834, 6.731], [2.793, 5.748, 7.098], [3.972, 4.904, 6.318], [1.731, 2.239, 9.021], [9.006, 8.667, 5.71], [3.897, 0.256, 13.305], [3.035, 9.875, 12.211], [6.05, 4.673, 8.959], [6.814, 0.423, 12.009], [5.438, 9.182, 6.787], [8.047, 7.608, 6.508], [8.058, 1.578, 7.154], [1.15, 1.904, 11.589], [3.696, 8.131, 10.401], [2.16, 9.079, 7.92], [0.265, 2.458, 6.959], [9.608, 6.411, 8.742], [4.755, 3.789, 8.511], [7.067, 3.85, 9.977], [0.698, 10.161, 18.947], [8.011, 8.386, 13.374], [3.973, 8.956, 6.112], [8.722, 4.366, 11.983], [6.451, 1.424, 7.031], [7.54, 1.885, 11.766], [2.14, 4.056, 12.781], [10.213, 9.863, 7.59], [9.347, 5.886, 11.825], [9.535, 2.59, 10.134], [1.187, 9.284, 5.512], [5.411, 5.96, 9.781], [1.828, 2.483, 12.943], [9.506, 5.06, 7.844], [9.25, 6.183, 10.253], [1.667, 5.096, 11.624], [5.422, 9.258, 8.43], [1.712, 4.614, 7.569], [3.032, 2.526, 6.837], [6.487, 8.022, 6.381], [5.645, 2.652, 6.319], [3.886, 6.598, 9.92], [9.346, 2.083, 6.293], [3.34, 6.514, 8.41], [2.411, 8.58, 6.384], [6.914, 4.845, 7.578], [5.472, 0.52, 12.941], [8.411, 7.38, 8.116], [8.55, 7.099, 12.545], [0.436, 5.98, 12.234], [0.676, 2.686, 10.242], [0.404, 7.352, 8.513], [8.251, 6.157, 5.794], [1.647, 2.975, 7.592], [6.047, 0.08, 6.228], [2.847, 9.518, 10.605], [5.942, 1.275, 8.564], [8.193, 3.167, 10.953], [10.173, 9.781, 5.969], [5.302, 0.037, 9.393], [8.738, 3.546, 5.809], [3.75, 0.179, 9.861], [0.667, 8.96, 8.534], [3.168, 1.719, 13.342], [1.243, 9.427, 10.084], [0.695, 2.308, 14.151], [3.843, 6.724, 20.887], [2.084, 4.469, 25.085], [9.081, 4.463, 25.091], [0.332, 0.328, 24.793], [0.337, 7.053, 26.186], [7.381, 8.209, 22.438], [5.502, 9.511, 22.981], [7.335, 5.578, 24.806], [4.137, 9.732, 16.704], [7.335, 0.329, 24.8], [5.586, 5.909, 26.617], [0.316, 3.05, 24.602], [3.833, 1.8, 26.186], [5.636, 7.05, 22.659], [2.082, 0.66, 26.603], [3.93, 4.276, 20.93], [5.581, 3.097, 26.571], [2.029, 9.275, 22.966], [2.092, 8.353, 26.549], [3.851, 8.302, 24.598], [0.328, 1.801, 26.185], [6.175, 9.262, 18.975], [3.842, 7.055, 26.186], [5.976, 0.574, 16.991], [9.088, 8.35, 26.563], [5.868, 5.349, 18.962], [2.088, 5.913, 26.609], [2.076, 3.099, 26.552], [5.588, 9.714, 25.082], [0.375, 8.052, 22.54], [9.084, 0.655, 26.611], [3.837, 0.329, 24.791], [5.592, 8.351, 26.561], [7.462, 2.968, 22.476], [9.216, 0.365, 21.388], [5.587, 4.464, 25.094], [9.007, 1.639, 22.969], [4.014, 3.0, 22.446], [2.098, 3.848, 22.824], [5.629, 5.674, 21.172], [5.579, 0.654, 26.609], [3.901, 9.416, 20.935], [2.014, 6.71, 22.62], [7.331, 1.801, 26.193], [2.282, 8.161, 19.348], [9.083, 9.714, 25.084], [7.366, 6.925, 20.814], [9.09, 5.907, 26.615], [3.841, 3.05, 24.605], [0.339, 4.253, 20.947], [3.839, 5.577, 24.801], [5.316, 0.178, 21.315], [0.408, 6.865, 20.62], [5.769, 1.802, 22.467], [10.401, 7.709, 17.996], [9.075, 3.098, 26.569], [7.329, 3.048, 24.608], [2.086, 9.719, 25.078], [9.167, 9.493, 22.997], [0.334, 5.575, 24.8], [3.751, 8.118, 22.434], [2.252, 2.996, 16.355], [0.194, 2.897, 22.455], [9.115, 6.972, 22.634], [3.556, 1.524, 21.129], [1.067, 2.473, 18.916], [9.614, 3.18, 19.012], [2.989, 8.027, 16.873], [0.331, 8.3, 24.6], [7.34, 7.055, 26.193], [8.986, 5.6, 21.063], [7.341, 8.299, 24.603], [0.847, 2.182, 15.97], [10.224, 9.117, 20.871], [0.63, 8.422, 19.324], [9.108, 4.271, 22.899], [2.584, 6.276, 17.084], [9.228, 5.036, 19.125], [7.426, 8.187, 15.985], [7.941, 6.733, 16.606], [6.822, 0.252, 18.501], [7.593, 3.037, 18.193], [2.287, 5.662, 18.699], [7.328, 9.97, 21.251], [2.14, 1.047, 19.661], [9.963, 2.824, 16.808], [8.501, 0.512, 18.905], [6.013, 1.315, 19.632], [8.877, 8.618, 14.743], [7.29, 4.396, 21.071], [8.036, 9.442, 16.99], [1.274, 5.884, 16.119], [5.707, 8.399, 16.49], [6.414, 4.627, 16.27], [3.314, 0.277, 18.154], [2.178, 5.462, 21.039], [8.802, 2.348, 20.685], [0.682, 1.23, 21.39], [6.184, 4.048, 17.825], [3.898, 5.453, 16.465], [5.593, 4.308, 22.933], [6.635, 8.028, 14.194], [1.049, 0.558, 16.325], [4.821, 3.062, 17.812], [7.859, 9.794, 12.57]]}, "structure_after_r2SCAN": {"cell_angstrom": [10.5, 10.5, 32.0], "elements": "O O O O O O Si Si Si O O O Si O Si Si Si Si O O O O O Si O O O Si O O Si O O O Si O O O Si O O Si O O O O O Si Si O Si O O O O O Si O O Si O Si O Si Si Si O O Si O O O O Hf Hf O Hf Hf O O Hf O O O Hf O O O O O O O Hf O Hf O O O O O Hf Hf O O O Hf Hf Hf O Hf O Hf O O O Hf O Hf O O O O O Hf O O O O O Hf O O Hf O Hf O O O Hf O O Hf Hf O Tc O Tc O Tc O Tc O Tc O O O Zr O O O O O O O O O O Zr O O Tc O O O O O O", "tags": "110011000000110100011000011101011011011011000001000010111000010101010111122221121222212121222121212221222112111121121212212111122212111111112212111111111111111111111111111111111", "positions_angstrom": [[1.007, 4.269, 10.41], [3.003, 5.81, 11.021], [2.245, 6.961, 6.169], [9.739, 0.756, 5.383], [3.821, 9.989, 14.688], [6.325, 10.299, 10.606], [4.377, 3.445, 6.951], [8.325, 4.834, 6.731], [2.793, 5.748, 7.098], [3.972, 4.904, 6.318], [1.731, 2.239, 9.021], [9.006, 8.667, 5.71], [3.902, 0.215, 13.241], [3.026, 9.861, 12.154], [6.05, 4.673, 8.959], [6.826, 0.435, 11.995], [5.438, 9.182, 6.787], [8.047, 7.608, 6.508], [8.058, 1.578, 7.154], [1.178, 1.903, 11.577], [3.703, 8.14, 10.363], [2.16, 9.079, 7.92], [0.265, 2.458, 6.959], [9.608, 6.411, 8.742], [4.755, 3.789, 8.511], [7.072, 3.856, 9.974], [0.608, 9.772, 18.383], [7.958, 8.376, 13.318], [3.973, 8.956, 6.112], [8.74, 4.372, 11.976], [6.451, 1.424, 7.031], [7.543, 1.896, 11.745], [2.192, 4.036, 12.758], [10.213, 9.863, 7.59], [9.382, 5.884, 11.824], [9.546, 2.606, 10.131], [1.187, 9.284, 5.512], [5.422, 5.966, 9.769], [1.853, 2.467, 12.945], [9.506, 5.06, 7.844], [9.27, 6.167, 10.248], [1.701, 5.086, 11.626], [5.422, 9.258, 8.43], [1.712, 4.614, 7.569], [3.032, 2.526, 6.837], [6.487, 8.022, 6.381], [5.645, 2.652, 6.319], [3.898, 6.602, 9.914], [9.346, 2.083, 6.293], [3.34, 6.514, 8.41], [2.411, 8.58, 6.384], [6.914, 4.845, 7.578], [5.471, 0.52, 12.898], [8.411, 7.38, 8.116], [8.605, 7.13, 12.499], [0.468, 5.972, 12.23], [0.688, 2.69, 10.247], [0.404, 7.352, 8.513], [8.251, 6.157, 5.794], [1.647, 2.975, 7.592], [6.047, 0.08, 6.228], [2.846, 9.519, 10.563], [5.942, 1.275, 8.564], [8.205, 3.18, 10.948], [10.173, 9.781, 5.969], [5.311, 0.036, 9.393], [8.738, 3.546, 5.809], [3.755, 0.187, 9.835], [0.667, 8.96, 8.534], [3.176, 1.667, 13.344], [1.235, 9.437, 10.066], [0.738, 2.309, 14.14], [3.695, 6.449, 20.38], [1.94, 4.212, 24.564], [8.937, 4.206, 24.57], [0.188, 0.07, 24.273], [0.193, 6.795, 25.666], [7.225, 7.954, 21.934], [5.364, 9.256, 22.454], [7.191, 5.321, 24.286], [4.102, 9.261, 16.455], [7.191, 0.072, 24.28], [5.442, 5.652, 26.097], [0.172, 2.792, 24.082], [3.689, 1.542, 25.665], [5.486, 6.796, 22.133], [1.938, 0.402, 26.083], [3.8, 4.006, 20.411], [5.437, 2.84, 26.05], [1.856, 9.015, 22.454], [1.948, 8.095, 26.029], [3.707, 8.044, 24.077], [0.184, 1.544, 25.665], [5.748, 8.823, 18.654], [3.698, 6.797, 25.665], [6.088, -0.04, 16.59], [8.944, 8.093, 26.043], [5.754, 5.049, 18.432], [1.944, 5.656, 26.089], [1.932, 2.842, 26.032], [5.444, 9.457, 24.561], [0.224, 7.777, 22.038], [8.94, 0.397, 26.09], [3.693, 0.072, 24.271], [5.448, 8.094, 26.04], [7.339, 2.695, 21.953], [9.069, 0.081, 20.838], [5.443, 4.206, 24.573], [8.883, 1.362, 22.45], [3.883, 2.757, 21.934], [1.943, 3.607, 22.281], [5.478, 5.408, 20.65], [5.435, 0.397, 26.088], [3.658, 9.198, 20.476], [1.87, 6.443, 22.11], [7.187, 1.543, 25.672], [2.146, 7.802, 18.963], [8.939, 9.456, 24.563], [7.225, 6.682, 20.311], [8.946, 5.65, 26.094], [3.697, 2.793, 24.084], [0.266, 3.837, 20.302], [3.695, 5.319, 24.28], [5.138, -0.085, 20.816], [0.23, 6.527, 20.159], [5.639, 1.556, 21.913], [10.372, 7.259, 17.494], [8.931, 2.84, 26.048], [7.185, 2.79, 24.087], [1.942, 9.461, 24.557], [9.012, 9.245, 22.462], [0.19, 5.318, 24.28], [3.579, 7.843, 21.924], [2.403, 2.727, 16.206], [0.046, 2.603, 21.92], [8.947, 6.726, 22.174], [3.418, 1.277, 20.622], [0.968, 2.027, 18.224], [9.552, 3.032, 18.59], [2.786, 7.654, 16.452], [0.187, 8.043, 24.08], [7.196, 6.797, 25.672], [8.798, 5.392, 20.581], [7.197, 8.041, 24.082], [0.888, 2.065, 15.97], [10.067, 8.808, 20.336], [0.503, 8.062, 18.823], [9.013, 4.007, 22.346], [2.439, 5.894, 16.594], [9.069, 4.864, 18.668], [7.244, 7.646, 15.797], [7.737, 6.062, 15.904], [6.742, -0.332, 18.187], [7.522, 2.776, 17.826], [2.125, 5.291, 18.207], [7.167, 9.678, 20.688], [2.032, 0.671, 19.211], [9.91, 2.894, 16.481], [8.419, 0.031, 18.543], [5.95, 0.924, 19.108], [8.692, 8.464, 14.788], [7.139, 4.14, 20.576], [7.815, 8.471, 17.198], [1.172, 5.495, 15.575], [5.509, 7.705, 16.239], [6.144, 4.0, 15.788], [3.255, -0.138, 17.821], [2.043, 5.172, 20.536], [8.675, 2.082, 20.2], [0.541, 0.927, 20.825], [6.044, 3.643, 17.417], [3.808, 5.144, 16.009], [5.441, 4.055, 22.42], [6.524, 7.934, 13.959], [0.894, 0.401, 16.077], [4.744, 2.602, 17.634], [7.882, 9.826, 12.581]]}, "run_times": ["melt and quench of 2 cells with the learned potential PET-MAD, 64 runs (177 atoms): 2,389 to 5,946 s each on 4 vCPUs (AMD EPYC, Intel Xeon).", "r²SCAN relaxation, 128 runs (177 atoms): 175 to 1,146 s each on 16 vCPUs (AMD EPYC, Intel Xeon).", "HSE06 single point, 2 runs (177 atoms): 829 to 1,433 s each on 16 vCPUs (AMD EPYC, Intel Xeon)."]}